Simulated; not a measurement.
{"formula": "Cr5P3", "space_group": "P6_3/mcm", "property": "Bader charges", "method": {"name": "r²SCAN, with Bader's analysis of the density", "program": "our DFT code", "known_error": "In our tests on over 100 crystals, our DFT code's and VASP's mean charges of an element differed by 0.01 e in the median, and by about 0.3 e at most, in perchlorates, where our DFT code's match a calculation with all the electrons."}, "notes": ["Sites are numbered by element in the order of the structure's list, and are given only where an element's atoms differ by 0.05 e or more.", "A Bader charge is not an oxidation state: in a salt it's usually smaller, and in an alloy it also counts how the atoms share the space.", "Our own script averages the atoms' charges, and gives any maximum of the density on a bond between two like atoms of a non-metal or metalloid to those atoms.", "Electrons between the atoms, as in an electride, count as an atom's unless the density has a maximum there.", "The remaining notes are on the crystal's structure and ground state.", "r²SCAN puts the magnetic metals Cr, Fe and Co too low in energy beside many of their compounds, so one that has been made can seem unstable, most of all where that element is among its competing phases.", "r²SCAN can give a metal moments that are too large, or that the real one lacks, and can choose the wrong order."], "caution": "The crystal's structure or ground state is in some doubt; see the notes after the results.", "values": {"mean_charges_e": {"Cr": 0.77, "P": -1.28}, "charges_of_unlike_sites_e": {"Cr1": 0.74, "Cr2": 0.79}, "mean_basin_volumes_Å3": {"Cr": 9.9, "P": 15.2}}, "structure": {"cell": {"a": 6.751, "c": 4.824}, "sites": [["Cr", "4d", "1/3", "2/3", 0], ["Cr", "6g", 0.2511, 0, 0.25], ["P", "6g", 0.6113, 0, 0.25]], "relaxed_in": "r²SCAN", "starting_structure": "a calculated one from the Alexandria database"}, "ground_state": {"method": "r²SCAN", "program": "our DFT code", "energy_above_hull_meV_per_atom": 103, "magnetic_order": "antiferromagnetic"}, "notes_on_the_results": {"notes": ["The remaining notes are on the crystal's structure and ground state.", "In its magnetic order, a distortion strains the crystal by up to 0.4% and shifts atoms by up to 0.03 Å, which is averaged out in the structure that is given."]}, "run_times": {"this_property": ["Our DFT code, r²SCAN single point with Bader charges (32 atoms, 320 k-points, spin-polarised): 3.2 min on 16 vCPUs (Intel Xeon)."]}}